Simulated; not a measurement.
{"formula": "SrLaZn3", "space_group": "Cmcm", "property": "relaxed structure and formation energy", "method": {"name": "r²SCAN", "program": "dft", "known_error": "On alloys and other crystals with few anions or none in our tests, it missed measured formation enthalpies by 0.05 eV per atom and volumes by 1.5% on average. Its competing phases and elements may have used any of our builds. Put on one zero, their energies agreed within 0.13 meV per atom in nine of ten, but about one magnetic run in fifty ended in another state."}, "notes": ["The states at the Fermi level are averaged over about 0.1 eV.", "A label such as Zn1 counts that element's sites, in the structure's order.", "The formation energy is relative to fcc Sr (ferromagnetic in r²SCAN, unlike the real metal; the moments lower that metal by about 8 meV per Sr atom), double hcp La and hcp Zn.", "Our list of phases has no other structure of this formula, so none was compared."], "caution": "Some of these results are doubtful; see the notes after them.", "structure": {"cell": {"a": 4.114, "b": 27.494, "c": 4.569}, "sites": [["Sr", "4c", 0, 0.071, 0.25], ["La", "4c", 0, 0.7938, 0.25], ["Zn", "4c", 0, 0.3811, 0.25], ["Zn", "4c", 0, 0.4759, 0.25], ["Zn", "4c", 0, 0.6695, 0.25]], "relaxed_in": "r²SCAN", "before_relaxation": {"source": "a calculated one from the Alexandria database", "space_group": "Cmcm", "cell": {"a": 4.015, "b": 28.096, "c": 4.618}, "sites": [["Sr", "4c", 0, 0.0718, 0.25], ["La", "4c", 0, 0.7925, 0.25], ["Zn", "4c", 0, 0.3808, 0.25], ["Zn", "4c", 0, 0.4761, 0.25], ["Zn", "4c", 0, 0.6713, 0.25]]}}, "values": {"formation_energy_eV_per_atom": -0.261, "energy_above_hull_meV_per_atom": 59, "cohesive_energy_eV_per_atom": 2.29, "band_gap_eV": 0.0, "states_at_fermi_level_per_eV_per_atom": 0.77, "unenhanced_sommerfeld_coefficient_mJ_per_K2_per_mol_of_atoms": 1.81, "density_g_per_cm3": 5.43, "volume_Å3_per_atom": 25.84, "magnetic_order": "antiferromagnetic", "kind_of_order_is_decided_in_this_method": true, "net_moment_μB_per_formula_unit": 0.0, "dimensions_of_bonding": 3, "is_polar": false, "nearest_neighbours_Å": {"Zn–Zn": 2.61, "La–Zn": 3.16, "Sr–Zn": 3.33}, "neighbours": {"Sr": "12 Zn (6 at 3.33, 4 at 3.34 and 2 at 3.40 Å)", "La": "7 Zn (2 at 3.16, 4 at 3.23 and 1 at 3.42 Å) and 4 La at 3.91 Å", "Zn1": "3 Zn (1 at 2.61 and 2 at 2.67 Å), 2 La at 3.16 Å and 4 Sr at 3.34 Å", "Zn2": "3 Zn (1 at 2.61 and 2 at 2.64 Å) and 6 Sr at 3.33 Å", "Zn3": "2 Zn at 2.67 Å (117° apart), 5 La (4 at 3.23 and 1 at 3.42 Å) and 2 Sr at 3.40 Å"}, "lowest_mixture_of_other_formulas": [{"formula": "LaZn2", "space_group": "Imma", "share_of_atoms": 0.6, "formation_energy_eV_per_atom": -0.4, "structure_is_from": "the Materials Project"}, {"formula": "SrZn", "space_group": "Pnma", "share_of_atoms": 0.4, "formation_energy_eV_per_atom": -0.201, "structure_is_from": "the Materials Project"}], "energy_above_that_mixture_meV_per_atom": 59}, "notes_on_the_results": {"notes": ["DFT reaches this structure both by itself and after a learned potential has taken the relaxation's first steps. No distortion of lower symmetry was looked for, except any that an order of spins or orbitals brings, so the crystal may be unstable against one.", "The hull is built from a list of measured and predicted phases of these elements, in the same method. Most of those were relaxed by a learned potential and then loosely by DFT, which in a few left the potential's cell as it was. Unlike the crystal, the competing phases and elements weren't searched for opposed orders of spins that no one atom holds, which could lower some of them.", "Each spin is spread over several atoms or lies between them. The spin density's absolute value adds up to 0.43 μB per formula unit, and the moments within atomic spheres, without their signs, to 0.01. The state that counts as parallel spins has a net moment of 0.26 μB per formula unit, though part of that state's own spin density is opposed, so that its absolute value adds up to 0.53. DFT often gives a metal weak moments that the real one lacks, so this one's may not be real.", "In its magnetic order, a distortion strains the crystal by up to 0.2%, which is averaged out in the structure that is given."]}, "run_times": {"relaxation_and_ground_state": ["The learned potential PET-MAD, first guess at the structure, which DFT may not use (10 atoms): 10 s on 4 vCPUs (AMD EPYC).", "r²SCAN single point, 7 runs (10 atoms): from 11 s (120 k-points, light settings) to 43 s (160 k-points, spin-polarised, light settings) on 4 vCPUs (AMD EPYC), summing to 3.8 min.", "r²SCAN single point, 7 runs: from 11 s (10 atoms, 432 k-points) to 53 s (20 atoms, 100 k-points, spin-polarised, light settings) on 16 vCPUs (AMD EPYC), summing to 3.3 min.", "r²SCAN relaxation, 4 runs (10 atoms): from 12 s (160 k-points, 4 steps) to 39 s (243 k-points, spin-polarised, 6 steps) on 16 vCPUs (AMD EPYC), summing to 90 s.", "r²SCAN single point, 10 runs (spin-polarised): from 62 s (10 atoms, 100 k-points, light settings) to 4.6 min (20 atoms, 40 k-points, light settings) on 4 vCPUs (Intel Xeon), summing to 25 min.", "r²SCAN single point, 3 runs (20 atoms, 240 k-points, spin-polarised): 1.9 to 2.7 min each on 16 vCPUs (Intel Xeon), summing to 6.7 min.", "r²SCAN single point (20 atoms, 240 k-points, spin-polarised): 4.7 min on 16 vCPUs (Intel Xeon).", "r²SCAN relaxation (20 atoms, 240 k-points, spin-polarised, 4 steps): 3.6 min on 16 vCPUs (Intel Xeon).", "r²SCAN single point with band energies (20 atoms, 240 k-points, bands at 288 k-points, spin-polarised): 8.8 min on 16 vCPUs (Intel Xeon).", "Together these used 9.5 vCPU-hours."]}}